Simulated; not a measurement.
{"formula": "Ba6SbB3S12", "space_group": "P2_1/c", "property": "relaxed structure and ground state", "method": {"name": "PBEsol", "program": "dft", "in_general": "The crystal is relaxed with density functional theory in a plane-wave PAW code, using PBEsol, a GGA functional, with spin. DFT starts from a learned potential's guess (PET-MAD or PET-OMat) where that lies near the starting structure, and from the starting structure too where the guess goes far. A few collinear magnetic orders are tried wherever a moment survives, and the relaxation keeps the starting symmetry unless such an order lowers it. All this is at 0 K, for perfectly ordered crystals, without zero-point energy, spin–orbit coupling, a Hubbard U or long-range dispersion forces."}, "values": {"volume_Å3_per_atom": 24.59, "density_g_per_cm3": 4.18, "formation_energy_eV_per_atom": -1.449, "band_gap_eV": 2.39, "least_direct_gap_eV": 2.4, "magnetic_order": "none"}, "structure": {"cell": {"a": 12.767, "b": 20.896, "c": 8.279, "beta": 101.51}, "sites": [["Ba", "4e", 0.013, 0.1593, 0.3714], ["Ba", "4e", 0.1092, 0.6316, 0.662], ["Ba", "4e", 0.265, 0.0826, 0.062], ["Ba", "4e", 0.2701, 0.0136, 0.5532], ["Ba", "4e", 0.3672, 0.6377, 0.4082], ["Ba", "4e", 0.4835, 0.6671, 0.9738], ["Sb", "4e", 0.2623, 0.2506, 0.2359], ["B", "4e", 0.0574, 0.0059, 0.7699], ["B", "4e", 0.2337, 0.7194, 0.0318], ["B", "4e", 0.4708, 0.5325, 0.7346], ["S", "4e", 0.0795, 0.0195, 0.2415], ["S", "4e", 0.0942, 0.086, 0.7122], ["S", "4e", 0.1135, 0.2044, 0.0335], ["S", "4e", 0.1261, 0.7399, 0.3981], ["S", "4e", 0.167, 0.5481, 0.3507], ["S", "4e", 0.2298, 0.6328, 0.0359], ["S", "4e", 0.2646, 0.1549, 0.4219], ["S", "4e", 0.3344, 0.5572, 0.7335], ["S", "4e", 0.343, 0.7394, 0.6653], ["S", "4e", 0.4118, 0.2056, 0.1243], ["S", "4e", 0.4346, 0.4089, 0.3138], ["S", "4e", 0.4937, 0.5494, 0.2071]], "relaxed_in": "PBEsol", "starting_structure": "a measured one from the Crystallography Open Database", "before_relaxation": {"space_group": "P2_1/c", "cell": {"a": 12.925, "b": 21.139, "c": 8.419, "beta": 101.74}, "sites": [["Ba", "4e", 0.0126, 0.159, 0.3737], ["Ba", "4e", 0.1091, 0.6313, 0.6559], ["Ba", "4e", 0.2638, 0.0829, 0.0563], ["Ba", "4e", 0.2687, 0.0124, 0.5466], ["Ba", "4e", 0.3694, 0.6373, 0.403], ["Ba", "4e", 0.4865, 0.667, 0.9672], ["Sb", "4e", 0.2602, 0.2471, 0.2368], ["B", "4e", 0.0562, 0.0051, 0.7679], ["B", "4e", 0.2359, 0.7206, 0.0245], ["B", "4e", 0.4715, 0.5309, 0.734], ["S", "4e", 0.0785, 0.0196, 0.2357], ["S", "4e", 0.0914, 0.0843, 0.7092], ["S", "4e", 0.1116, 0.2049, 0.0375], ["S", "4e", 0.1332, 0.7378, 0.3924], ["S", "4e", 0.1647, 0.5492, 0.3426], ["S", "4e", 0.2311, 0.6351, 0.0287], ["S", "4e", 0.2633, 0.1532, 0.4149], ["S", "4e", 0.3364, 0.5559, 0.7263], ["S", "4e", 0.3461, 0.7396, 0.6566], ["S", "4e", 0.4083, 0.2063, 0.1268], ["S", "4e", 0.4335, 0.4127, 0.3144], ["S", "4e", 0.4939, 0.5497, 0.2012]]}}, "measured": ["The calculation began from the structure of COD 4342932 (Li et al., Inorganic Chemistry, 2015, doi:10.1021/acs.inorgchem.5b00189)."], "notes_on_the_results": {"notes": ["Relaxed Ba₆SbB₃S₁₂: space group P2_1/c, 88 atoms in the primitive cell, 24.59 Å³ per atom, 4.18 g/cm³", "Neighbours: Ba1 and Ba2 have 9 S at 3.06 to 3.73 Å [more S from 4.39 Å]. Ba3 and Ba6 have 9 S at 3.11 to 3.45 Å. Ba4 has 8 S at 3.10 to 3.28 Å. Ba5 has 9 S (8 at 3.07 to 3.27 and 1 at 3.73 Å). Sb has 4 S (2 at 2.47, 1 at 2.52 and 1 at 3.27 Å) [SbS₃ trigonal pyramid; 2 more S at 3.52 to 3.53 Å]. B1, B2 and B3 have 3 S at 1.80 to 1.83 Å. S1, S2, S11 and S12 have 1 B at 1.81 to 1.83 Å and 4 Ba at 3.11 to 3.36 Å. S3 and S10 have 1 Sb at 2.47 Å and 4 Ba at 3.16 to 3.43 Å. S4, S5, S6 and S8 have 1 B at 1.80 to 1.82 Å and 5 Ba at 3.06 to 3.73 Å. S7 has 2 Sb at 2.52 and 3.27 Å and 4 Ba at 3.14 to 3.34 Å. S9 has 1 B at 1.82 Å and 5 Ba (4 at 3.07 to 3.27 and 1 at 3.73 Å). The shortest Ba–B distance is 3.43 Å and Ba–Sb 3.80 Å.", "Formation energy: −1.449 eV per atom, from bcc Ba (space group Im-3m), rhombohedral Sb (space group R-3m), α-rhombohedral B (space group R-3m) and orthorhombic S₈ (space group Fddd).", "Magnetism: no moments survive from a start with parallel spins.", "Band gap (PBEsol): 2.39 eV, indirect, from a point near k = (0.19, 0.01, −0.4) to the zone-boundary point k = (0.5, 0, 0). The least direct gap is 2.40 eV, at a point near k = (0.15, 0, −0.17). Here k is in the reciprocal axes of the conventional cell."]}, "run_times": {"this_calculation": ["The learned potential PET-MAD, first guess at the structure, which DFT may not use (88 atoms): 20 s on 4 vCPUs (AMD EPYC).", "PBEsol single point, 2 runs (88 atoms): 29 s (24 k-points) and 45 s (6 k-points, spin-polarised) on 16 vCPUs (AMD EPYC).", "PBEsol relaxation (88 atoms, 6 k-points, 7 steps): 47 s on 16 vCPUs (Intel Xeon).", "PBEsol single point with band energies, 3 runs (88 atoms, 6 k-points): from 85 s (bands at 35 k-points) to 98 s (bands at 56 k-points) on 16 vCPUs, summing to 4.5 min.", "Together these used 1.8 vCPU-hours."]}}